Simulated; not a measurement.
{"formula": "C16H14OS", "space_group": "Pc", "property": "effective masses", "method": {"name": "r²SCAN+rVV10 without spin–orbit coupling or phonons, as the bare bands' conductivity masses, averaged over each edge's carriers at 300 K", "program": "The DFT code and BoltzTraP2 26.3.1"}, "notes": ["A carrier's mass is the harmonic mean over directions.", "The distance to the next band is the least at one k-point, among the states within 0.1 eV of the edge.", "Coordinates of k are in the reciprocal axes of the conventional cell.", "The remaining notes are on the crystal's structure and ground state.", "In a crystal of molecules, the gap in r²SCAN+rVV10 was typically 35 to 45% narrower than by G₀W₀ in our tests."], "caution": "Some of these results are doubtful; see the notes after them.", "values": {"electron_mass_mₑ": 5.1, "electron_masses_by_direction_mₑ": {"at 3° from the normal to the bc plane": 2.4, "along b": 7.1, "at 3° from c": 33}, "electron_density_of_states_mass_mₑ": 8.2, "effective_density_of_conduction_states_at_300_K_per_cm3": 5.9e+20, "conduction_bottom_at": "near k = (0.13, 0.5, −0.3)", "distance_to_the_next_conduction_band_eV": 0.0, "hole_mass_mₑ": 9.7, "hole_masses_by_direction_mₑ": {"at 6° from the normal to the bc plane": 5.7, "along b": 15, "at 6° from c": 16}, "hole_density_of_states_mass_mₑ": 11, "effective_density_of_valence_states_at_300_K_per_cm3": 8.6e+20, "valence_top_at": "near k = (0.5, 0.22, 0)", "distance_to_the_next_valence_band_eV": 0.0}, "structure": {"cell": {"a": 7.876, "b": 10.598, "c": 7.823, "beta": 111.31}, "sites": [["C", "2a", 0, 0.0202, 0], ["C", "2a", 0.05, 0.3766, 0.6066], ["C", "2a", 0.0631, 0.2544, 0.1853], ["C", "2a", 0.1766, 0.0665, 0.0853], ["C", "2a", 0.2107, 0.1827, 0.1805], ["C", "2a", 0.3399, 0.3294, 0.8329], ["C", "2a", 0.4011, 0.2131, 0.2578], ["C", "2a", 0.4672, 0.3316, 0.3667], ["C", "2a", 0.5043, 0.1231, 0.2184], ["C", "2a", 0.6705, 0.347, 0.4486], ["C", "2a", 0.7593, 0.4402, 0.386], ["C", "2a", 0.776, 0.2698, 0.5918], ["C", "2a", 0.8566, 0.0925, 0.0092], ["C", "2a", 0.8879, 0.2094, 0.0993], ["C", "2a", 0.9464, 0.4557, 0.4647], ["C", "2a", 0.9645, 0.2828, 0.6712], ["H", "2a", 0.0408, 0.2206, 0.7822], ["H", "2a", 0.0863, 0.3449, 0.2542], ["H", "2a", 0.3338, 0.2278, 0.8065], ["H", "2a", 0.2946, 0.3487, 0.9468], ["H", "2a", 0.4062, 0.4126, 0.2787], ["H", "2a", 0.4099, 0.3341, 0.4755], ["H", "2a", 0.4795, 0.3622, 0.8679], ["H", "2a", 0.6508, 0.1222, 0.2589], ["H", "2a", 0.6816, 0.5021, 0.2742], ["H", "2a", 0.7105, 0.1971, 0.644], ["H", "2a", 0.7178, 0.0586, 0.9448], ["H", "2a", 0.7738, 0.2656, 0.102], ["H", "2a", 0.9762, 0.0694, 0.4283], ["H", "2a", 1.0138, 0.4706, 0.9172], ["O", "2a", 0.2332, 0.3983, 0.6737], ["S", "2a", 0.3787, -0.001, 0.0897]], "relaxed_in": "r²SCAN+rVV10", "starting_structure": "a measured one from the Crystallography Open Database"}, "ground_state": {"method": "r²SCAN+rVV10", "program": "dft", "energy_above_hull_meV_per_atom": 166, "magnetic_order": "none"}, "notes_on_the_results": {"notes": ["HSE06 puts the valence top at Γ, so the holes' masses may differ from these.", "The remaining notes are on the crystal's structure and ground state.", "Its volume ends 7% smaller than in the measured structure from which it began. The calculation leaves out thermal and zero-point expansion."], "on_the_method": {"known_error": "We have no test on crystals of molecules or on bands as narrow as its electrons' and holes', whose masses depend strongly on the functional, and whose real carriers often hop as small polarons."}}, "run_times": {"this_property": ["r²SCAN+rVV10 single point with band energies, 7 runs (64 atoms, 20 k-points): from 14 s (bands at 19 k-points) to 1.8 min (bands at 320 k-points) on 16 vCPUs (AMD EPYC), summing to 6.1 min.", "BoltzTraP2, band interpolation and Boltzmann transport (64 atoms, 8 bands, 510 irreducible k-points): 13 s on 4 vCPUs (Intel Xeon).", "Together these used 98 vCPU-minutes."]}}